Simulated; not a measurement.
{"formula": "Sc2VO4(AsO4)", "space_group": "I-4m2", "property": "lattice thermal conductivity", "of": {"temperature_K": 300}, "method": {"name": "the phonons' Boltzmann equation with three-phonon, four-phonon and isotope scattering, and wave-like tunnelling between branches, on forces from r²SCAN", "program": "The DFT code, phono3py 4.13 and FourPhonon 1.3, with our own scripts for the force constants", "known_error": "In our test of r²SCAN near 300 K on 44 crystals that are bonded in three dimensions, it lay typically 13% above single crystals' measured values and 50% above polycrystals', and one in ten was off by a factor of 2."}, "notes": ["The crystal is taken as perfectly ordered, and any mixing of its elements on one kind of site, as in a solid solution, would usually lower the conductivity, and greatly if their masses differ widely.", "The conductivity is a mean over directions, for the perfect lattice as it is at 0 K, whether or not that survives to this temperature.", "The force constants were fitted to the forces in 118 randomly displaced supercells, with Born charges found by perturbation theory with r²SCAN.", "The strongest bonds set the cubic forces' share, which says little of a loosely held atom.", "The carriers' medians are weighted by the heat that each mode carries, and that of the free path needn't be the product of the other two. These medians follow whichever modes still carry the heat, so more scattering can raise them.", "Branches are counted from the lowest at each wavevector.", "The phonons' mesh has 686 wavevectors, and a listed mode's share of the heat is that of all its equivalent wavevectors together. The modes nearest Γ also stand for the longer waves that the mesh misses, so their shares, and those of the lowest frequencies, depend on the mesh.", "Tunnelling between branches is in the conductivity, and is left out of the shares of the heat and of the medians.", "An element's sites are numbered in the order in which the structure lists them.", "Wavevectors q are in the reciprocal axes of the conventional cell.", "The remaining notes are on the crystal's structure and ground state.", "In our tests on thirteen oxides of pentavalent V, the gap in r²SCAN was from 13% narrower than the measured one to 30% wider, and more often wider."], "values": {"conductivity_W_per_m_K": 4.4, "conductivity_by_axis_W_per_m_K": {"a": 4.5, "b": 4.5, "c": 4.0}, "isotopically_pure_conductivity_W_per_m_K": 4.4, "conductivity_in_100_nm_grains_W_per_m_K": 3.7, "conductivity_by_axis_within_one_100_nm_grain_W_per_m_K": {"a": 3.8, "b": 3.8, "c": 3.6}, "frequency_below_which_heat_is_carried_in_100_nm_grains_cm-1": {"50%": 123, "90%": 297}, "percent_of_heat_by_the_lowest_three_branches_in_100_nm_grains": 53, "lattice_thermal_diffusivity_mm2_per_s": 1.7, "isochoric_heat_capacity_MJ_per_m3_K": 2.59, "heat_carriers": {"median_free_path_nm": 7.7, "median_speed_km_per_s": 3.0, "median_lifetime_ps": 2.0, "percent_of_heat_capacity_that_carries_half_the_heat": 1.8}, "frequency_below_which_heat_is_carried_cm-1": {"50%": 98, "90%": 282}, "percent_of_heat_by_frequency_cm-1": {"0 to 50": 14, "50 to 100": 37, "100 to 150": 15, "150 to 200": 15, "200 to 250": 5, "250 to 300": 6, "300 to 350": 3, "over 350": 5}, "percent_of_heat_by_branch": {"1": 24, "2": 18, "3": 18, "4": 5, "5": 3, "6": 5, "7 to 36": 27}, "modes_that_carry_the_most_heat": [{"branch": 1, "at": "q = (1/7, 0, 0)", "equivalent_wavevectors": 4, "frequency_cm-1": 21, "speed_km_per_s": 2.9, "lifetime_ps": 86, "percent_of_heat": 6.0}, {"branch": 3, "at": "q = (1/7, 0, 0)", "equivalent_wavevectors": 4, "frequency_cm-1": 57, "speed_km_per_s": 7.8, "lifetime_ps": 7.8, "percent_of_heat": 3.8}, {"branch": 3, "at": "q = (1/7, 1/7, 0)", "equivalent_wavevectors": 4, "frequency_cm-1": 70, "speed_km_per_s": 6.8, "lifetime_ps": 10, "percent_of_heat": 3.4}, {"branch": 3, "at": "q = (0, 0, 1/7)", "equivalent_wavevectors": 2, "frequency_cm-1": 71, "speed_km_per_s": 8.9, "lifetime_ps": 7.5, "percent_of_heat": 2.8}, {"branch": 3, "at": "q = (1/7, 0, 1/7)", "equivalent_wavevectors": 8, "frequency_cm-1": 84, "speed_km_per_s": 7.7, "lifetime_ps": 3.1, "percent_of_heat": 2.8}, {"branch": 2, "at": "q = (1/7, 0, 1/7)", "equivalent_wavevectors": 8, "frequency_cm-1": 50, "speed_km_per_s": 4.7, "lifetime_ps": 7.2, "percent_of_heat": 2.4}, {"branch": 1, "at": "q = (2/7, 1/7, 1/7)", "equivalent_wavevectors": 16, "frequency_cm-1": 66, "speed_km_per_s": 4.2, "lifetime_ps": 4.7, "percent_of_heat": 1.8}, {"branch": 1, "at": "q = (2/7, 0, 0)", "equivalent_wavevectors": 4, "frequency_cm-1": 41, "speed_km_per_s": 2.8, "lifetime_ps": 34, "percent_of_heat": 1.6}], "heat_capacity_weighted_anharmonic_linewidth_percent_of_frequency": 2.9, "cubic_forces_at_classical_thermal_displacements_percent_of_harmonic": 14, "four_phonon_percent_of_heat_carrying_phonons_scattering": 11, "tunnelling_percent_of_conductivity": 16}, "structure": {"cell": {"a": 6.753, "c": 6.119}, "sites": [["Sc", "2a", 0, 0, 0], ["Sc", "2c", 0, 0.5, 0.25], ["V", "2b", 0, 0, 0.5], ["As", "2d", 0, 0.5, 0.75], ["O", "8i", 0.1915, 0, 0.6806], ["O", "8i", 0.3123, 0, 0.0687]], "relaxed_in": "r²SCAN", "starting_structure": "a calculated one, made by putting other elements into a structure from the Materials Project or the Crystallography Open Database and relaxing it with the learned potential PET-OMat"}, "ground_state": {"method": "r²SCAN", "program": "dft", "energy_above_hull_meV_per_atom": 1, "magnetic_order": "none"}, "notes_on_the_results": {"notes": ["The conductivity would be 11% higher without four-phonon scattering, and unchanged in the relaxation-time approximation.", "Our own correction for the longest sound waves, which phono3py's mesh samples poorly, gives 10% of the conductivity.", "The grains' walls are taken to scatter every phonon. The conductivity in grains includes 0.68 W/(m K) of tunnelling, which was calculated again with the walls' scattering added to the modes' widths. The values by axis within one grain include tunnelling.", "Tunnelling isn't calculated again for the mean values without four-phonon scattering and with one isotope of each element, but is held at 0.68 W/(m K).", "By the fitted force constants, the lowest optical mode at Γ is 98 cm⁻¹, moving the atoms mostly perpendicular to c, with 100% of its kinetic energy on O (57% on O1 and 43% on O2); and the lowest mode of the waves that double the cell, at q = (1/2, 0, 1/2), is 92 cm⁻¹, moving the atoms mostly perpendicular to c, with 50% of its kinetic energy on O (28% on O2 and 22% on O1), 31% on As and 14% on Sc. A mode can be low because its atoms are heavy, so these shares needn't show which atom is held most loosely.", "A separate calculation of its harmonic spectrum, by frozen waves, found no imaginary mode at its own wavevectors."]}, "run_times": {"this_property": ["Drawing of randomly displaced supercells: 2 s on 4 vCPUs (AMD EPYC).", "r²SCAN single point, 72 runs: from 12 s (48 atoms, 4 k-points) to 31 s (48 atoms, 2×2×2 k-mesh) on 4 vCPUs (AMD EPYC), summing to 22 min.", "r²SCAN single point, 50 runs: from 6 s (60 atoms, 9 k-points) to 14 s (60 atoms, 2×2×2 k-mesh) on 16 vCPUs (AMD EPYC), summing to 8.7 min.", "r²SCAN DFPT permittivity and Born charges with their ground state (12 atoms, 4×4×4 k-mesh, further k-points of its own for the field's response): 12 s on 4 vCPUs (AMD EPYC).", "phono3py and FourPhonon, phonon Boltzmann transport with three-phonon scattering and randomly sampled four-phonon processes, after a fit of force constants to given forces (12 atoms, 686 three-phonon q-points): 3.2 min on 16 vCPUs (Intel Xeon).", "Together these used 4.7 vCPU-hours."]}}